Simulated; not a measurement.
{"formula": "MgHfO3", "space_group": "R3c", "property": "surface energy and band edges", "of": {"face": "(1 1 -2 0)", "termination": "O, with 2 O at 0.25 Å beneath it as cut"}, "method": {"name": "r²SCAN on a slab, with HSE06 for the band edges that are marked so", "program": "dft", "known_error": "In our tests on ten faces, ionisation energies were on average 0.4 eV off in HSE06 and 0.8 in r²SCAN, and up to 1.1 and 1.7 too low (MgO), and seven faces' affinities 0.3 and 0.4 eV off on average, and up to 0.9 and 1.2; the surface energy is untested."}, "notes": ["The band edges are the crystal's own, and leave out the face's states in the gap.", "The cut breaks 9.3 Hf–O (2.03 to 2.16 Å) and 9.3 Mg–O (2.05 to 2.20 Å) bonds per nm², for the two new faces together.", "The slab is bare and stoichiometric. A learned potential (PET-OMat) chose its cut and starting positions, from which r²SCAN relaxed it, with its middle held. A reconstruction may have been missed.", "The values leave out spin–orbit coupling.", "The remaining notes are on the crystal's structure and ground state.", "The gap in r²SCAN is typically 20 to 30% too narrow, by our tests."], "structure": {"cell": {"a": 5.262, "c": 14.206}, "sites": [["Mg", "6a", 0, 0, 0], ["Hf", "6a", 0, 0, 0.2106], ["O", "18b", 0.0345, 0.3618, 0.2739]], "relaxed_in": "r²SCAN", "starting_structure": "a calculated one, made by putting other elements into a structure from the Materials Project or the Crystallography Open Database and relaxing it with the learned potential PET-OMat", "slab": {"atoms": 60, "thickness_A": 15.8, "surface_cell": {"a": 5.63, "b": 7.7, "gamma": 84.8}}}, "values": {"surface_energy_J_per_m2": 1.82, "ionisation_energy_eV": 7.65, "electron_affinity_eV": 1.74, "ionisation_energy_hse06_eV": 8.38, "electron_affinity_hse06_eV": 1.44, "gap_at_face_eV": 4.22, "filled_surface_states_above_valence_top_eV": 0.84, "empty_surface_states_below_conduction_bottom_eV": 0.85, "tensile_surface_stress_averaged_over_directions_N_per_m": 0.4, "outer_atoms_move_out_from_slab_middle_A": {"O": -0.09}}, "ground_state": {"method": "r²SCAN", "program": "dft", "energy_above_hull_meV_per_atom": 32, "magnetic_order": "none"}, "notes_on_the_results": {"notes": ["Another cut of this face gives 1.85 J/m²."]}, "run_times": {"this_property": ["The learned potential PET-OMat, first guess at the structure, which DFT may not use (10 atoms): 8 s on 4 vCPUs (Intel Xeon).", "The learned potential PET-OMat, screening and relaxations of candidate slabs, 5 runs (at most 128 atoms): from 98 s (1 face) to 4.6 min (13 faces) on 16 vCPUs, summing to 13 min.", "r²SCAN relaxation in a fixed cell, 2 runs (40 atoms, 9 k-points, cell with vacuum): 2.2 min (5 steps) and 2.2 min (6 steps) on 4 vCPUs (Intel Xeon).", "r²SCAN relaxation in a fixed cell, 2 runs (60 atoms, 9 k-points, cell with vacuum): 40 s (5 steps) and 51 s (7 steps) on 16 vCPUs (AMD EPYC).", "r²SCAN single point, 9 runs: from 9 s (10 atoms, 120 k-points) to 66 s (40 atoms, 12 k-points, cell with vacuum) on 4 vCPUs, summing to 5.9 min.", "r²SCAN single point, 14 runs: from 21 s (50 atoms, 16 k-points, cell with vacuum) to 11 min (120 atoms, 36 k-points, cell with vacuum) on 16 vCPUs (AMD EPYC), summing to 29 min.", "r²SCAN single point with band energies, 2 runs (60 atoms, 12 k-points, bands at 29 k-points, cell with vacuum): 83 s to 1.8 min each on 16 vCPUs (AMD EPYC).", "r²SCAN single point with band energies (10 atoms, 4×4×4 k-mesh, bands at 1 k-point): 8 s on 4 vCPUs (AMD EPYC).", "HSE06 single point with band energies (10 atoms, 4×4×4 k-mesh, bands at 5 k-points): 24 s on 16 vCPUs (Intel Xeon).", "HSE06 single point, 2 runs (40 atoms, 6 k-points, cell with vacuum): 7.6 to 8.6 min each on 16 vCPUs (AMD EPYC).", "Together these used 18 vCPU-hours.", "These runs were for 6 cuts of its faces together."]}}